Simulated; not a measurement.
{"material": "amorphous Bi₁₆Nb₁₅Te₆₉ oxide", "nominal_atomic_percent": {"Bi": 5.34, "Nb": 5.01, "O": 66.61, "Te": 23.04}, "how_its_cells_were_made": "The learned potential PET-MAD-S 1.6 cooled 6 melts of about 98 atoms (starting temperature 2700 to 3200 K) at 60 to 70 K/ps, with its pressure corrected to DFT's, to 45% of their starting temperature, and then to 300 K in a few ps. VASP, in r²SCAN+rVV10 without spin, then relaxed each glass's atoms and volume at 0 K. Springs kept the hot anions from pairing. So fast a quench leaves more disorder than a real glass has, and the composition may really crystallise or unmix.", "cell": "Number 6 of 6. One cell's values scatter about the glass's.", "atoms_in_the_cell": {"Bi": 5, "Nb": 5, "O": 64, "Te": 22}, "structure": {"method": "A learned potential's quench, last relaxed in r²SCAN+rVV10 by our DFT code.", "cubic_cell_side_angstrom": 11.465, "positions_angstrom": {"Bi": [[11.2, 0.67, 0.24], [4.66, 8.79, 10.64], [4.9, 0.53, 8.92], [11.28, 3.32, 3.4], [3.83, 7.56, 2.98]], "Nb": [[10.76, 4.02, 9.64], [4.13, 5.9, 8.7], [8.31, 1.96, 9.98], [8.58, 10.61, 7.76], [1.28, 11.05, 4.26]], "O": [[5.01, 7.65, 8.04], [7.75, 9.74, 4.13], [9.61, 9.4, 2.42], [9.59, 9.5, 8.85], [10.59, 2.72, 7.04], [5.67, 1.25, 6.99], [2.65, 9.59, 3.22], [10.1, 1.99, 2.17], [7.27, 4.03, 5.02], [0.72, 0.24, 9.57], [0.43, 1.11, 4.93], [3.09, 4.29, 1.52], [4.79, 11.03, 11.35], [3.55, 4.3, 9.72], [5.95, 6.37, 4.47], [8.15, 2.5, 0.41], [5.83, 5.52, 9.63], [6.85, 10.1, 6.94], [1.66, 3.42, 5.8], [9.53, 10.63, 6.18], [2.0, 7.7, 5.57], [10.52, 5.43, 8.37], [4.51, 8.41, 5.57], [7.13, 7.78, 10.63], [8.7, 0.89, 8.36], [4.03, 1.74, 1.34], [0.95, 4.36, 10.66], [3.36, 7.03, 9.86], [0.06, 6.96, 0.35], [9.93, 4.8, 11.14], [0.28, 9.88, 11.39], [4.28, 10.53, 7.11], [0.4, 10.95, 2.44], [4.7, 6.47, 1.14], [0.27, 4.97, 1.76], [2.71, 5.74, 7.38], [1.94, 6.86, 2.41], [1.3, 2.34, 2.06], [7.54, 0.71, 5.35], [10.48, 2.23, 10.22], [8.04, 6.51, 7.66], [10.39, 7.13, 3.13], [9.65, 4.97, 5.8], [8.81, 7.63, 5.28], [2.78, 0.56, 3.45], [9.45, 4.48, 2.51], [1.06, 3.24, 8.57], [5.08, 10.86, 2.48], [3.28, 5.51, 4.53], [5.63, 4.24, 2.76], [3.32, 1.91, 8.61], [2.85, 9.93, 9.94], [7.25, 10.32, 9.58], [7.81, 0.66, 2.66], [9.37, 2.51, 4.58], [0.13, 9.39, 4.33], [5.39, 5.55, 6.77], [9.16, 0.09, 11.06], [2.08, 10.38, 5.87], [8.65, 3.6, 9.2], [6.48, 1.78, 9.87], [3.73, 8.87, 1.1], [7.12, 5.33, 0.55], [7.11, 9.99, 0.83]], "Te": [[1.68, 5.9, 0.74], [8.55, 8.01, 3.47], [3.25, 10.72, 1.76], [2.36, 2.88, 9.97], [8.74, 3.27, 6.17], [8.31, 2.66, 2.3], [3.07, 2.63, 2.65], [9.74, 6.55, 6.91], [0.9, 2.08, 6.84], [5.77, 11.24, 5.84], [8.86, 11.32, 4.28], [3.07, 9.0, 6.76], [7.55, 6.0, 10.25], [8.47, 9.67, 10.84], [6.07, 7.36, 6.41], [5.46, 4.57, 4.84], [1.84, 5.79, 5.68], [0.98, 9.86, 9.65], [5.21, 4.69, 0.95], [6.17, 0.18, 1.08], [0.04, 8.93, 2.49], [10.04, 5.93, 1.28]]}}, "density": {"method": "The volume that VASP's r²SCAN+rVV10 gave after the learned potential's quench.", "known_error": "It was 4% from the measured density (root mean square) in 45 oxide glasses and dense films.", "g_per_cm3": 5.88}, "thermal_conductivity": {"method": "Calculated by the harmonic theory of Allen and Feldman, in r²SCAN+rVV10 without spin, by our plane-wave PAW DFT code. That relaxed the cell's atoms again at its volume, to 0.003 eV/Å, and found its force constants by perturbation theory, at 500 eV and Γ. They were interpolated to 4×4×4 wavevectors, with the long-ranged forces of the Born charges. A mode's diffusivity sums its couplings to the others by the heat flux, and we gave that sum's delta function a Gaussian's standard deviation of 0.97 meV, which is four spacings of the lower half of the modes. The modes have Bose–Einstein statistics, and the structure is frozen at every temperature. Anharmonicity, the long free paths of sound waves, any electrons' heat and a film's interfaces are left out.", "known_error": "It usually reads low, and it failed its check on films. For about 55 bulk oxide glasses at room temperature, it gave a median 0.8 of the measured value, and 0.65 to 1.1 for eight in ten. About a quarter of those were measured as diffusivities, which we multiplied by our own heat capacities. For 19 oxide and nitride films the median was 0.8 too, but that range was 0.5 to 1.6, and it predicted the changes between one laboratory's films no better than assuming none. In–Zn and In–Ga–Zn oxides read 0.45 to 0.75, and no oxide of Hf or Zr could be checked. Other temperatures are nearly unchecked, and the cold values can be much lower still, as Si₃N₄'s was at 100 K.", "at_300_k_w_per_m_k": 0.557, "along_x_y_and_z_at_300_k_w_per_m_k": [0.519, 0.561, 0.591], "by_temperature_w_per_m_k": {"100 K": 0.301, "150 K": 0.401, "200 K": 0.471, "250 K": 0.521, "300 K": 0.557, "400 K": 0.603, "500 K": 0.628, "600 K": 0.644}}, "dielectric_response": {"method": "Perturbation theory in r²SCAN+rVV10 by our DFT code, on a shifted 2×2×2 mesh, with the ions' part from the harmonic modes at Γ. One soft mode can dominate that part in a cell.", "known_error": "These weren't themselves checked against measurements. In 356 oxide cells both constants were a median 2% above those of a method in VASP, whose static constant erred by about 25% against measured oxides. That one was 1.6 to 1.8 times too high for five of nine films with much La or Zr, and only 0.4 to 0.6 of the four highest measured constants, those of Nb₂O₅, SrTa₂O₆, LaLuO₃ and a bismuth borate.", "electronic_dielectric_constant": 4.72, "static_dielectric_constant": 32.9, "mean_born_charges_e": {"Bi": 4.48, "Nb": 6.05, "O": -2.36, "Te": 4.48}}, "run_times": ["r²SCAN+rVV10 relaxation, perturbation theory with a field and Allen–Feldman sums in our DFT code (96 atoms): 729 s on 16 vCPUs (AMD EPYC)."]}